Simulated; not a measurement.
{"formula": "TiV2Se6", "space_group": "C2/m", "property": "magnetocrystalline anisotropy and orbital moments", "method": {"name": "r²SCAN with spin–orbit coupling, in the projected form, by second variation, summed by tetrahedra", "program": "dft", "known_error": "On 20 ferromagnetic metals in our tests, given their measured structures and orders, it had the measured easy direction for 16 and the anisotropy constant within a factor of two for 10, but another order can reverse its sign. r²SCAN has no unique form for spins that can tilt. On 60 random magnets with small cells, in the DFT code but with smearing, older PAW data and coarser k-meshes, the spin–orbit part in its multicollinear form, which we trust less, differed from the projected form's by a median of 21%, and had the other sign for 6. In the projected form, second variation came within 10% of self-consistent runs for 56 of the 58 of those that had both."}, "notes": ["The anisotropy is for 0 K, and includes the dipolar energy. We haven't tested the orbital moments against measurements.", "An element's sites are numbered as they come in the structure.", "The remaining notes are on the crystal's structure and ground state.", "Without a U, r²SCAN+rVV10 can turn an insulating sulfide or selenide with moments into a metal, as r²SCAN did GaV₄S₈ in our tests, though most such metals had no gap in HSE06 either.", "r²SCAN+rVV10 can give a metal moments that are too large, or that the real one lacks, and can choose the wrong order."], "caution": "Some of these results are doubtful; see the notes after them.", "values": {"anisotropy_constant_MJ_per_m3": 0.021, "anisotropy_energy_meV_per_magnetic_atom": 0.013, "easy_axis": "[0.45 0 1]", "hard_axis": "[−0.48 0 1]", "direction_is_clear_of_the_k_point_error": false, "spin_magnetisation_T": 0.14, "orbital_moments_μB": {"spins along [0.45 0 1]": {"Ti": -0.002, "V": -0.018, "Se1": 0.008, "Se2": 0.008, "Se3": 0.005}, "spins along b": {"Ti": 0.002, "V": -0.013, "Se1": 0.008, "Se2": 0.007, "Se3": 0.005}}}, "structure": {"cell": {"a": 16.113, "b": 3.425, "c": 7.45, "beta": 109.75}, "sites": [["Ti", "2a", 0, 0, 0], ["V", "4i", 0.3269, 0, 0.6583], ["Se", "4i", 0.167, 0, 0.0923], ["Se", "4i", 0.1664, 0, 0.5814], ["Se", "4i", 0.4959, 0, 0.7489]], "relaxed_in": "r²SCAN+rVV10", "starting_structure": "a calculated one from the Alexandria database"}, "ground_state": {"method": "r²SCAN+rVV10", "program": "dft", "energy_above_hull_meV_per_atom": 15, "magnetic_order": "ferromagnetic", "kind_of_order_is_decided_in_this_method": false}, "notes_on_the_results": {"notes": ["Spin–orbit coupling is added to the collinear state by second variation. In r²SCAN the spin moments within atomic spheres are Ti 0.08, V 1.26, Se1 −0.10, Se2 −0.12, Se3 −0.06 μB.", "The easiest direction comes out as [0.45 0 1]. Spins along b cost 0.013 meV per magnetic atom more, and along [−0.48 0 1], the hardest, 0.310. The barrier between the first two is K = 0.021 MJ/m³, to within about 0.077 from the k-points and how they are summed. K is too near its error, so which direction is easier isn't settled.", "In meV per magnetic atom, the energy along b less that along [0.45 0 1] is made of +0.0337 from spin–orbit coupling in second variation with smearing, −0.0179 from removing the smearing and −0.0029 from the dipolar fields between the atoms (without a sample's shape). Half the change in each element's spin–orbit energy is Ti −0.0030, V +0.0254, Se +0.0043. That splits what two elements cause together equally between them, and would add up to the first part if second order were exact. The shares leave out what removing the smearing adds, so they are at best a rough guide to which element causes the anisotropy.", "Orbital moments are means over a site's atoms, projected on orthogonalised (Löwdin) atomic orbitals, in second variation, and positive where parallel to the atom's spin.", "The anisotropy field 2|K|/M would be 0.383 T and the hardness 1.17, but no field, magnetic hardness or energy product is given as a value, since K's sign isn't settled.", "The dipolar part is summed over the spin density of the run without spin–orbit coupling. It leaves out each atom's field on itself, taking an atom to be all the points that lie nearest to it.", "In its projected form, r²SCAN sees the spin density only along the direction that is being tested, so a tilt of the spins away from that direction has no exchange field.", "The finest k-mesh has 6,075 points. The directions' energies are summed on it by tetrahedra, which have no smearing but converge more slowly with the k-mesh. The density, the spin and orbital moments and the elements' shares have a Gaussian smearing of 0.1 eV. The PAW data and the cutoff, of 495 eV, are the defaults of the DFT code.", "The remaining notes are on the crystal's structure and ground state.", "The magnetic order is undecided, since the lowest states are too close to rank with confidence."]}, "run_times": {"this_property": ["r²SCAN single point (9 atoms, 225 k-points, spin-polarised): 32 s on 8 vCPUs (Intel Xeon).", "NumPy and SciPy, dipolar sum over the spin density: 7 s on 8 vCPUs (Intel Xeon).", "r²SCAN single point with force-theorem magnetic anisotropy, continued from the converged state, 2 runs (9 atoms, 225 k-points, spin-polarised): 8.4 min (1,800-point k-mesh for the non-self-consistent bands) and 19 min (6,075-point k-mesh for the non-self-consistent bands) on 8 vCPUs (Intel Xeon).", "Together these used 3.8 vCPU-hours."]}}